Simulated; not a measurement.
{"formula": "BaTi6O13", "space_group": "P-1", "property": "Seebeck coefficient against doping and temperature", "of": {"carriers": "electrons"}, "method": {"name": "Boltzmann equation at a constant relaxation time, on r²SCAN's bands with spin–orbit coupling", "program": "The DFT code and BoltzTraP2 26.3.1", "known_error": "In our only tests with gaps over 1 eV in r²SCAN, on three oxides and TiCoSb, whose gaps reach 2.2 eV, it fell short of all 14 measured coefficients, typically by a third. Our checks add no k-points between the lines that a note describes, so a value can occasionally be off by several times what they show, above all where many bands cross near an edge, as in a supercell."}, "notes": ["Each mass is that of one parabolic band with as many electrons and the same conductivity or Seebeck coefficient.", "The values without an axis are for grains of all orientations side by side. In so low a symmetry the axes are the conductivity's principal ones, which are found anew at each doping and temperature.", "While one sign of carrier conducts, the coefficient depends on how the relaxation time changes with energy, and not on its length. The second set of values has scattering in proportion to the density of states, which in doped crystals missed measurements by more, nearly always falling short, and sometimes had the wrong sign.", "Doping only moves the Fermi level in the static crystal's bands, which is crude at 10²¹ per cm³. Phonon drag and polarons are left out, and whether the crystal can be so doped or so heated isn't calculated.", "The remaining notes are on the crystal's structure and ground state.", "In a wide-gap oxide of Ti, V, Nb, Ta, Mo or W, the gap in r²SCAN is typically 0 to 15% below the measured edge of absorption, by our tests."], "caution": "Some of these results are doubtful; see the notes after them.", "values": {"net_doping_per_cm3": [1e+18, 1e+19, 1e+20, 1e+21], "seebeck_coefficient_microvolt_per_K": {"300 K": [-735, -536, -338, -144], "600 K": [-796, -598, -400, -202], "900 K": [-828, -630, -432, -233]}, "seebeck_coefficient_with_scattering_by_density_of_states_microvolt_per_K": {"300 K": [-706, -508, -311, -124], "600 K": [-779, -581, -382, -188], "900 K": [-816, -618, -420, -222]}, "seebeck_coefficient_by_axis_microvolt_per_K": {"best conducting": {"300 K": [-730, -531, -333, -140], "600 K": [-792, -593, -395, -198], "900 K": [-820, -621, -423, -224]}, "second": {"300 K": [-736, -538, -340, -143], "600 K": [-798, -600, -402, -205], "900 K": [-836, -638, -439, -242]}, "third": {"300 K": [-755, -557, -359, -165], "600 K": [-809, -611, -412, null], "900 K": [null, null, null, null]}}, "conductivity_over_relaxation_time_1e18_per_ohm_m_s": {"300 K": [0.0045, 0.045, 0.44, 3.8], "600 K": [0.0029, 0.029, 0.29, 2.7], "900 K": [0.0022, 0.022, 0.22, 2.1]}, "conductivity_over_relaxation_time_by_axis_1e18_per_ohm_m_s": {"best conducting": {"300 K": [0.0079, 0.079, 0.77, 6.5], "600 K": [0.005, 0.05, 0.5, 4.5], "900 K": [0.0037, 0.037, 0.36, 3.4]}, "second": {"300 K": [0.0037, 0.037, 0.36, 3.1], "600 K": [0.0024, 0.024, 0.24, 2.2], "900 K": [0.0019, 0.019, 0.19, 1.8]}, "third": {"300 K": [0.0018, 0.018, 0.18, 1.7], "600 K": [0.0014, 0.014, 0.14, null], "900 K": [null, null, null, null]}}, "fermi_level_above_the_conduction_band_bottom_eV": {"300 K": [-0.17, -0.11, -0.05, 0.02], "600 K": [-0.39, -0.27, -0.15, -0.02], "900 K": [-0.63, -0.45, -0.27, -0.08]}, "conductivity_mass_in_electron_masses": {"300 K": [6.3, 6.3, 6.4, 7.5], "600 K": [9.6, 9.6, 9.7, 11], "900 K": [13, 13, 13, 14]}, "seebeck_mass_in_electron_masses": {"300 K": [6.5, 6.5, 6.4, 5.8], "600 K": [5.2, 5.2, 5.2, 4.9], "900 K": [4.5, 4.5, 4.4, 4.2]}, "highest_power_factor_over_relaxation_time_1e10_W_per_m_K2_s": {"300 K": 8.4, "600 K": 11, "900 K": 11}, "doping_at_that_power_factor_per_cm3": {"300 K": 6e+20, "600 K": 1e+21, "900 K": 1e+21}, "seebeck_coefficient_at_that_power_factor_microvolt_per_K": {"300 K": -186, "600 K": -202, "900 K": -233}, "gap_of_these_bands_eV": 3.14}, "structure": {"cell": {"a": 7.481, "b": 7.538, "c": 9.893, "alpha": 72.44, "beta": 74.54, "gamma": 60.98}, "sites": [["Ba", "2i", 0.1757, 0.0313, 0.1307], ["Ti", "2i", 0.0919, 0.1554, 0.503], ["Ti", "2i", 0.1813, 0.3715, 0.7517], ["Ti", "2i", 0.2548, 0.5079, 0.2793], ["Ti", "2i", 0.2908, 0.5411, 0.9809], ["Ti", "2i", 0.3692, 0.7247, 0.5028], ["Ti", "2i", 0.4218, 0.9164, 0.7682], ["O", "2i", 0.0472, 0.4147, 0.3743], ["O", "2i", 0.0628, 0.6754, 0.1405], ["O", "2i", 0.1017, 0.8739, 0.5995], ["O", "2i", 0.1302, 0.542, 0.8721], ["O", "2i", 0.1909, 0.7115, 0.3767], ["O", "2i", 0.2236, 0.1513, 0.6397], ["O", "2i", 0.2406, 0.8288, 0.8904], ["O", "2i", 0.3317, 0.9899, 0.3875], ["O", "2i", 0.3442, 0.2925, 0.1395], ["O", "2i", 0.3734, 0.1308, 0.853], ["O", "2i", 0.3818, 0.4457, 0.6092], ["O", "2i", 0.4446, 0.5828, 0.117], ["O", "2i", 0.4827, 0.2763, 0.3666]], "relaxed_in": "r²SCAN", "starting_structure": "a measured one from the Crystallography Open Database"}, "ground_state": {"method": "r²SCAN", "program": "dft", "energy_above_hull_meV_per_atom": 1, "magnetic_order": "none"}, "notes_on_the_results": {"notes": ["The electrons are so heavy that they may hop rather than move in bands, which the calculation assumes.", "The bands have a gap of 3.14 eV, against a gap of 3.14 eV without spin–orbit coupling.", "Within 0.3 eV of their bottom, the conduction bands have minima at the zone-boundary point k = (0, 0.5, 0.5) (one valley), at the zone-boundary point k = (0.5, 0.5, 0) (one valley, 0.01 eV higher), at the zone-boundary point k = (0, 0, 0.5) (one valley, 0.03 eV higher), at the zone-boundary point k = (0, 0.5, 0) (one valley, 0.07 eV higher) and further off at other points. Here k is in the reciprocal axes of the conventional cell. Valleys with a barrier of under 15 meV between them count as one. Where two bands cross, the interpolation can make the crossing look like a valley.", "The sums count the calculated bands' states within 1.2 eV of the band edges, with BoltzTraP2's limit on the Fermi function's argument (fd._FD_XMAX) set to 60. For the second set, our script finds the mean squared velocity at each energy in bins of 0.005 meV, on up to eight randomly shifted k-meshes.", "BoltzTraP2 interpolated the bands from 254 k-points that symmetry leaves distinct, and misses further points near the edges by about 4 meV. The crystal's lattice planes lie up to 9.3 Å apart, so each k-point near a band edge was put on a line of 12 across the zone, at right angles to those planes. As a check, the sums were repeated with lines of half as many, and with a Fourier series that is smoother from one line to the next, each time with other random shifts. That changes the given tables of Seebeck coefficients and conductivities by 5% or less, with a coefficient's size taken as at least 86 μV/K and at most 500. Any that it changes by over 5%, or doesn't give, is null, as is an axis's coefficient wherever its conductivity is. So is any mass or power factor that rests on one, or itself changes by over 10%, or whose best doping isn't settled.", "The highest power factor is sought among the dopings of 10¹⁷ to 10²¹ per cm³ that give the coefficient the carriers' own sign, and leave the Fermi level within 0.5 eV of the gap. At 600 and 900 K it is still rising at one of those limits."]}, "run_times": {"this_property": ["r²SCAN+SOC single point with band energies, 4 runs (40 atoms, 3×3×3 k-mesh): from 84 s (bands at 46 k-points) to 5.0 min (bands at 90 k-points) on 16 vCPUs, summing to 14 min.", "BoltzTraP2, band interpolation and Boltzmann transport, 3 runs (40 atoms, 45 bands): from 33 s (128 irreducible k-points) to 38 s (254 irreducible k-points) on 4 vCPUs (Intel Xeon), summing to 1.8 min.", "BoltzTraP2, band interpolation and search for valleys (40 atoms, 45 bands, 80 irreducible k-points): 2 s on 4 vCPUs (AMD EPYC).", "Together these used 3.9 vCPU-hours."]}}